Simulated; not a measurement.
{"formula": "Ga4SnSb2Te", "space_group": "I-42m", "property": "large polarons", "method": {"name": "r²SCAN+rVV10, by Fröhlich's model and Feynman's solution of it, from the band masses, the Born charges and the vibrations at Γ, with the response to a field in r²SCAN", "program": "dft", "known_error": "In our tests on six simple semiconductors and halides, the electrons' coupling lay within 20% of the value that follows from measurements in five (listed by Devreese, arXiv:cond-mat/0004497) and was half of it in CuCl (whose measured phonon we took from memory), and holes, edges of d or f bands and compounds of Pb, Bi or Po weren't tested."}, "notes": ["Spin–orbit coupling is left out. Where an edge is made of the levels of Sn or Sb or Te, other than s levels, it can change that carrier's mass severalfold, and the other values change with the mass.", "Masses are in electron masses, at the polar phonons' energy from each band edge, and α is the Fröhlich coupling. The model leaves out short-range forces, which can trap a carrier whatever its α.", "The remaining notes are on the crystal's structure and ground state.", "The ground state's two gaps alone don't show whether spin–orbit coupling has inverted the bands.", "Without spin–orbit coupling, a narrow gap in r²SCAN+rVV10 of a compound of Sb, Te, Hg or Tl can be too wide as well as too narrow.", "With spin–orbit coupling a gap in r²SCAN+rVV10 is usually too narrow, unless the bands are inverted, so it needn't be nearer the real one than the gap without."], "caution": "Some of these results are doubtful; see the notes after them.", "structure": {"cell": {"a": 6.131, "c": 12.32}, "sites": [["Ga", "8i", 0.2408, 0.2408, 0.1265], ["Sn", "2a", 0, 0, 0], ["Sb", "4d", 0, 0.5, 0.25], ["Te", "2b", 0, 0, 0.5]], "relaxed_in": "r²SCAN+rVV10", "starting_structure": "a calculated one from the Alexandria database"}, "values": {"electron_frohlich_coupling": 0.028, "electron_polaron_binding_meV": 0.63, "electron_polaron_mass_m_e": 0.03, "hole_frohlich_coupling": 0.089, "hole_polaron_binding_meV": 2.0, "hole_polaron_mass_m_e": 0.32, "mean_longitudinal_polar_phonon_meV": 23}, "ground_state": {"method": "r²SCAN+rVV10", "program": "dft", "energy_above_hull_meV_per_atom": 21, "magnetic_order": "none"}, "notes_on_the_results": {"notes": ["ε∞ is 15.64 and ε₀ is 17.4, and 1/ε∞ − 1/ε₀, as a mean over directions, is 0.00660. The longitudinal polar modes that screen most lie between 16 and 29 meV.", "Electrons, at Γ: the conductivity mass is 0.030, and α uses ⟨√m⟩² = 0.029. Summed over the polar modes, α is 0.03, and with a mean phonon of 23 meV the length √(ħ/2mω) is 76.2 Å. The polaron is bound by 0.63 meV, and its mass is 0.030.", "Holes, at Γ: the conductivity mass is 0.31, and α uses ⟨√m⟩² = 0.30, over 3 bands. Summed over the polar modes, α is 0.09, and with a mean phonon of 23 meV the length √(ħ/2mω) is 23.6 Å. The polaron is bound by 2.0 meV, and its mass is 0.32. By direction and band, the masses run from about 0.026 to 1.3 or more, so one mass stands for them only roughly.", "Each band within 0.12 eV of an edge is calculated out to 0.4 Å⁻¹ from it, and interpolated smoothly between the calculated directions. The conductivity mass is from the carriers' mean squared speed in those bands, by Boltzmann's weights. Their kT is set to two fifths of the phonons' energy, so that a parabolic band's current would be carried at that energy.", "For the coupling and the range of masses, a band is taken as a parabola in each direction, which understates α and the polaron's mass where it flattens further out. Where it doesn't reach the phonons' energy, the parabola is fitted where it comes nearest to that, and is rough. In the coupling, a split-off band counts by its Boltzmann factor at 300 K, or is left out if it's over 0.04 eV away and flat in some direction. A polaron's mass is the conductivity mass times the factor that Feynman's whole solution gives for the ellipsoid that best fits its band.", "With so narrow a calculated gap, ε∞ and a light band's mass can be far off, and the polarons' values with them.", "Spin–orbit coupling may invert the bands, and these values, which leave it out, could then be far off."]}, "run_times": {"this_property": ["r²SCAN+rVV10 finite-difference Γ-point phonons with their ground state (8 atoms, 200 k-points): 2.5 min on 16 vCPUs (AMD EPYC).", "r²SCAN DFPT permittivity and Born charges with their ground state (8 atoms, 200 k-points, further k-points of its own for the field's response): 2.6 min on 16 vCPUs (Intel Xeon).", "r²SCAN+rVV10 single point with band energies, 2 runs (8 atoms, 5×5×5 k-mesh): 9 s (bands at 4 k-points) and 23 s (bands at 49 k-points) on 4 vCPUs (AMD EPYC).", "Together these used 83 vCPU-minutes."]}}